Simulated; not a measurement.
{"property": "adsorption energy", "adsorbate": "acetone", "adsorbate_name": "acetone", "adsorbate_formula": "C3H6O", "surface": "bare TiN(100)", "series": ["Adsorption of aldehydes and ketones on bare TiN(100), changing the groups on the carbonyl", "Adsorption of acetone on the bare (100) faces of cubic nitrides and carbides, changing the compound", "Adsorption of acetone on the metals, nitrides and oxides that meet in selective deposition, changing the surface"], "definition": "The energy of the slab with one adsorbate, less those of the relaxed clean slab and the free adsorbate, so that a negative one means binding. It has no zero-point, thermal or spin–orbit term.", "method": "Plane-wave PAW DFT, with a dipole correction and Gaussian smearing of 0.2 eV, extrapolated to none. r²SCAN+rVV10 relaxed the slabs at a cutoff of 570 eV with a shifted 2×2 mesh, and their energies are single points with a Γ-centred 3×3 mesh. rev-vdW-DF2 and vdW-DF2 each relaxed the lowest structure and its references again, with no search of its own (so a looser form may be lower in it) and with the slab scaled to its own lattice, at 510 eV (570 for vdW-DF2). The free adsorbate is in a box, at Γ with 0.01 eV of smearing, relaxed from a conformer that the learned potential OrbMol chose. The DFT code's cutoffs are the middle of a smooth edge, and its single points have its search for lower electronic states. The slab's runs have no spin.", "slab": "The slab was cut from the bulk crystal, with 4 atomic layers. The lowest 2 are held at the bulk's places. Its cell has 52 Ti and 52 N, and one adsorbate on one side, which is 0.86 per nm².", "search": "The learned potential PET-MAD with D3 and another learned potential proposed poses from 240 starts and 48 further moves. DFT took a few steps in 10 trials, and went on to relax 2. The search was for the whole molecule, and didn't look for its reactions, whose products may lie much lower. Starts were put in contact, so a barrier may lie between the gas and a structure here.", "known_errors": "Against 5 measured energies of small molecules on RuO₂, IrO₂ and TiN, r²SCAN+rVV10 failed our check. It missed them by 0.47 eV on average (41% of their mean), mostly binding too strongly. The other methods' errors in the energies were 31% in rev-vdW-DF2, 17% in vdW-DF2 and 36% in RPBE. Against the RPA on its own structures, on Cu, Ru, Mo and TiN, r²SCAN+rVV10 bound molecules more strongly by 0.42 eV on average (44%, in 38 cases), and atoms and radicals by 0.45 eV (12%, in 17). rev-vdW-DF2 did so by 21% and 13%. In 70 random cases, two searches that were at least as thorough as this one differed by over 0.05 eV in five (by up to 1.2 eV, or about 50%), and in a sixth only one of them found a minimum with the molecule whole. So a lower structure is missed in a few per cent or more. In 25 cases, 1.3 to 2 times the area moved the energy by 0.02 eV on average (1%), and 0.19 at most. On ten metallic faces two more held layers moved CO's and O's energies by 0.06 eV on average (2%), and by 0.13 at most. ", "adsorption_energy_eV": {"r²SCAN+rVV10": -1.33, "rev-vdW-DF2": -0.96, "vdW-DF2": -0.95}, "agreement": "The 3 functionals agree on the sign. They span 0.38 eV, or 29% of r²SCAN+rVV10's value.", "log10_of_the_desorption_rate_per_s": {"about": "Only an estimate, which takes the binding energy for the barrier. Its prefactor of 1e16 per second is assumed, and could be off by two or three powers of ten. Each 0.1 eV of error in the energy is about another, and r²SCAN+rVV10 mostly binds too strongly, so the true rate is probably higher, and may lie outside the range. A reaction may come first.", "150 °C": {"r²SCAN+rVV10": 0, "range_over_the_functionals": [0, 5]}, "300 °C": {"r²SCAN+rVV10": 4, "range_over_the_functionals": [4, 8]}}, "in_r²SCAN+rVV10": {"geometry": {"about": "A bond here is a distance within 0.4 Å of the sum of two covalent radii, or 0.3 Å with H.", "binding": "Its O is bonded to 1 Ti of the surface; 1 of its C is bonded to 1 Ti of the surface.", "bonds_to_the_surface": {"adsorbate O (which had bonds to 1 C) to surface Ti (which had 5 N among its neighbours)": {"ang": [1.83], "bond_index_ICOBI": [1.04]}, "adsorbate C (which had bonds to 2 C and 1 O) to surface Ti (which had 5 N among its neighbours)": {"ang": [2.26], "bond_index_ICOBI": [0.61]}}, "height_of_its_lowest_O_over_the_outermost_N_and_Ti_ang": 2.0, "its_most_changed_bonds_free_and_adsorbed_ang": {"C–O": [[1.21, 1.445]], "C–C": [[1.509, 1.521], [1.509, 1.521]], "C–H": [[1.087, 1.097], [1.087, 1.097], [1.092, 1.1], [1.093, 1.1]]}, "angles_free_and_adsorbed_deg": {"at its bonded C": [[116.2, 121.9, 121.9], [107.8, 107.9, 110.1]]}, "largest_move_in_the_slab_but_for_H_ang": {"Ti": 0.36}, "shortest_distance_to_its_periodic_images_ang": 7.18}, "parts_of_the_energy_eV": {"straining_the_slab": 1.28, "straining_the_adsorbate": 2.78, "joining_the_two_in_those_shapes": -5.39}, "rVV10's_term_within_the_whole_eV": -0.36, "bader_charges_e": {"net_on_the_adsorbate's_atoms": -1.01, "at_its_closest_bonds_before_and_after": {"adsorbate O (which had bonds to 1 C)": [-1.19, -1.09], "adsorbate C (which had bonds to 2 C and 1 O)": [1.08, 0.2], "surface Ti (which had 5 N among its neighbours)": [1.84, 2.04]}}, "dipole_of_the_free_adsorbate_debye": 3.07, "work_function_clean_and_covered_eV": [2.78, 3.33], "d_band_centre_of_the_clean_site_from_the_fermi_level_eV": {"Ti": 0.83}, "other_relaxed_structures": [{"binding": "No atom of it is within bonding distance of the surface, and it has no ordinary hydrogen bond.", "energy_from_the_same_zero_eV": -0.42}], "structure": {"about": "In Å, from the slab's nearest atom, with z along the outward normal.", "cell_ang": [[10.77, 0.0, 0.0], [0.0, 10.77, 0.0], [0.0, 0.0, 27.0]], "adsorbate": ["C 2.37 1.30 2.71", "C 1.12 1.69 1.91", "C 0.29 2.68 2.71", "O 0.33 0.49 1.73", "H 3.01 2.17 2.86", "H 2.10 0.89 3.69", "H 2.94 0.53 2.18", "H 0.01 2.27 3.69", "H -0.64 2.92 2.18", "H 0.84 3.61 2.87"], "nearest_atoms_of_the_slab": ["Ti 0.00 0.00 0.00", "Ti 1.64 2.45 -0.15", "N -0.46 2.08 -0.33", "N 2.10 0.37 -0.33", "Ti -0.85 4.14 -0.36", "Ti 4.14 0.81 -0.36", "N 1.22 4.53 -0.20", "N 3.71 2.87 -0.20", "N 0.41 -2.08 -0.21", "N -2.08 -0.43 -0.21", "N -2.91 3.71 -0.21", "N 4.55 -1.27 -0.21", "Ti -2.50 1.64 -0.37", "Ti 2.48 -1.68 -0.37"]}}, "as_the_other_functionals_relaxed_it": {"rev-vdW-DF2": {"lattice_longer_by_percent": 0.1, "bond_from_its_O_to_Ti_ang": 1.83}, "vdW-DF2": {"lattice_longer_by_percent": 2.5, "bond_from_its_O_to_Ti_ang": 1.85}}, "orbital_levels_from_the_vacuum_eV": {"about": "An empty level within 1.2 eV of the vacuum is left out.", "r²SCAN+rVV10": {"free_adsorbate": {"highest_filled": -5.9, "lowest_empty": -1.28}}}, "runs_below": "They are those on the slab with its adsorbate, and any that ran out of memory. The references' had like inputs, and are left out with their warnings. The first steps were stopped after six on purpose, which the DFT code can call a failure.", "run_times": ["relaxations with a learned potential, and not DFT (114 atoms): 23 s on one shared H100.", "search for poses with the learned potential PET-MAD-S 1.6.0 and D3 (114 atoms): 1,131 s on 16 vCPUs (AMD EPYC).", "r²SCAN+rVV10 first steps from several poses in the DFT code, 3 runs (114 atoms): 752 to 1,439 s each on 8 vCPUs (AMD EPYC).", "r²SCAN+rVV10 single point, 2 runs (114 atoms): 283 to 468 s each on 16 vCPUs (AMD EPYC).", "run in the DFT code that needed more memory: 362 s on 8 vCPUs (AMD EPYC).", "rev-vdW-DF2 relaxation (114 atoms): 183 s on 8 vCPUs (AMD EPYC).", "rev-vdW-DF2 single point (114 atoms): 77 s on 16 vCPUs (AMD EPYC).", "vdW-DF2 relaxation (114 atoms): 266 s on 8 vCPUs (AMD EPYC).", "vdW-DF2 single point (114 atoms): 102 s on 16 vCPUs (AMD EPYC)."]}